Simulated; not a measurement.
{"formula": "Sr3AlAs3", "space_group": "Cmce", "property": "point defect", "of": {"defect": "As on Al's site"}, "method": {"name": "r²SCAN+rVV10 supercell at one k-point, searched from several starting structures in PBEsol, corrected for its size, and set against HSE06's band edges", "program": "VASP 6.6.1, with our DFT code for the band edges and the permittivity, and pydefect 0.10.1 for the correction"}, "notes": ["Charges from +2 to −2 were calculated, in a supercell of 56 atoms whose images lie 10.1 Å apart. There, at one mean-value k-point, away from Γ, VASP relaxed 19 defect structures with PBEsol, and then, with r²SCAN+rVV10, the best at each charge that the defect held. A relaxation stops, often at its first step in the second functional, once it is predicted to gain under 4 meV more in the first or 8 meV in the second, and that gain is counted. One that runs out of steps may have up to 50 meV left. The size correction (after Kumagai and Oba) uses a static permittivity of 14.7 to 16.5 by axis.", "The remaining notes are on the crystal's structure and ground state.", "The gap in r²SCAN+rVV10 is typically 20 to 30% too narrow, by our tests."], "caution": "Some of these results are doubtful; see the notes after them.", "values": {"host_band_gap_eV": 1.58, "stable_charges": [2, 1, 0, -1, -2], "transition_levels": [{"charges": "+2/+1", "above_valence_band_eV": 0.33, "below_conduction_band_eV": 1.25}, {"charges": "+1/0", "above_valence_band_eV": 0.61, "below_conduction_band_eV": 0.97}, {"charges": "0/-1", "above_valence_band_eV": 1.22, "below_conduction_band_eV": 0.36}, {"charges": "-1/-2", "above_valence_band_eV": 1.35, "below_conduction_band_eV": 0.23}], "formation_energy_with_fermi_level_at_valence_band_top_eV": {"+2": 0.51, "+1": 0.84, "0": 1.45, "-1": 2.67, "-2": 4.02}, "formation_energy_with_fermi_level_in_mid_gap_eV": 1.45, "growth_for_these_energies": {"favours_the_defect": "most", "chemical_potentials_from_elements_at_0_K_eV": {"As": -0.42, "Al": -1.17}, "in_equilibrium_with": ["solid Sr₃Al₂As₄ from the Materials Project", "solid SrAs from the Materials Project"]}, "opposite_growth": {"chemical_potentials_from_elements_at_0_K_eV": {"As": -2.06, "Al": -0.1}, "in_equilibrium_with": ["solid Sr₃As₂ (structure by analogy)", "solid SrAl₄ from the Materials Project"], "adds_to_formation_energy_eV": 2.7}, "unpaired_electrons": {"+2": 0, "+1": 1, "0": 0, "-1": 1, "-2": 0}, "capture_of_a_carrier": {"charge_before": 1, "captures": "electron", "zero_phonon_line_eV": 0.97, "relaxation_energy_eV": 0.29, "mean_phonon_energy_meV": 22, "huang_rhys_factor": 13.2, "classical_barrier_to_nonradiative_capture_eV": 0.4, "emission_peak_if_radiative_eV": 0.68, "emission_width_at_300_K_eV": 0.3}}, "structure": {"cell": {"a": 19.129, "b": 6.564, "c": 12.688}, "sites": [["Sr", "8f", 0, 0.174, 0.1512], ["Sr", "16g", 0.1769, 0.1877, 0.8687], ["Al", "8d", 0.4153, 0, 0], ["As", "8f", 0, 0.2096, 0.3976], ["As", "16g", 0.1586, 0.2042, 0.6201]], "relaxed_in": "r²SCAN+rVV10", "starting_structure": "a measured one from the Crystallography Open Database"}, "ground_state": {"method": "r²SCAN+rVV10", "program": "our DFT code", "energy_above_hull_meV_per_atom": 0, "magnetic_order": "none"}, "notes_on_the_results": {"notes": ["Aligned by the mean electrostatic potential, HSE06's valence-band top lies 0.23 eV below r²SCAN+rVV10's, and its conduction-band bottom 0.10 eV above r²SCAN+rVV10's, whose gap is 1.26 eV with the supercell's settings. Unless it is said below, a deep level stays put while those edges move, so its depth changes by that edge's shift.", "At a charge of +2, it has 4 As at 2.43 to 2.47 Å, where Al had 4 As at 2.48 Å. At a charge of +1, with one unpaired electron and 76% of the atoms' spin on five As, it has 4 As at 2.49 to 2.56 Å, where Al had 4 As at 2.48 Å. At a charge of 0, it has 4 As at 2.54 to 2.65 Å, where Al had 4 As at 2.48 Å. At a charge of −1, with one unpaired electron and 39% of the atoms' spin on one As, it has 3 As at 2.52 to 2.69 Å and 2 Sr at 2.92 to 3.05 Å, where Al had 4 As at 2.48 Å and 1 Sr at 3.18 Å (of which 1 As is now 3.18 Å away), and lies 0.4 Å off the site. At a charge of −2, it has 3 As at 2.57 to 2.69 Å and 2 Sr at 2.80 to 3.10 Å, where Al had 4 As at 2.48 Å and 1 Sr at 3.18 Å (of which 1 As is now 3.57 Å away), and lies 0.8 Å off the site.", "At a charge of +1 the defect can capture an electron from the conduction-band bottom, which frees 0.97 eV. The atoms then move, by 2.1 amu^½ Å in mass-weighted distance, and give 0.29 eV to phonons, so the emission peaks at 0.68 eV. Of that relaxation, 0.11 eV is the correction for the cell's size, mostly for the ions' polarisation beyond it. The motion and its forces are only those within the cell. By the forces that set off that motion, the phonons' mean energy is 22 meV, and so the Huang–Rhys factor is 13. That makes the band 0.19 eV wide at half its height in the cold, and 0.30 eV at 300 K. The two states' parabolas cross 0.40 eV up, which is the classical barrier to capture without light. Any error in HSE06's gap passes into these energies. Stiff modes rule the phonons' mean energy, so the Huang–Rhys factor is a lower bound. In our tests in GaN, this method's emission peaks were 0.15 to 0.9 eV too low.", "That near the conduction-band bottom, and at so high a charge, (−1/−2) may not lie in the gap at all, given the error of the correction for the cell's size.", "The charge −1 is stable by only 0.07 eV, which is within this method's error, so it may not be stable at all. Only the nearest neighbours are listed, so longer bonds may be left out.", "The remaining notes are on the crystal's structure and ground state.", "Learned potentials relaxed some other structures of this formula and put them higher, and DFT didn't calculate them, so one may still be lower."], "on_the_method": {"known_error": "This sort of defect wasn't checked systematically, but donors' levels deeper than 0.1 eV were 0.4 eV from measured ones on average, and anion vacancies' 0.6 eV; formation energies were 0.5 eV off for Schottky and Frenkel pairs, nearly all in halides, and a like calculation of neutral oxygen vacancies was 0.8 eV off."}}, "run_times": {"this_property": ["Our DFT code, r²SCAN single point (28 atoms, 12 k-points): 18 s on 4 vCPUs (AMD EPYC).", "Our DFT code, r²SCAN single point (28 atoms, 48 k-points): 16 s on 16 vCPUs (AMD EPYC).", "Our DFT code, r²SCAN single point with band energies (28 atoms, 12 k-points, bands at 31 k-points): 17 s on 16 vCPUs (AMD EPYC).", "Our DFT code, r²SCAN single point with band energies (28 atoms, 12 k-points, bands at 4 k-points): 22 s on 4 vCPUs (AMD EPYC).", "Our DFT code, HSE06 single point (28 atoms, 12 k-points): 2.5 min on 32 vCPUs (AMD EPYC).", "Our DFT code, r²SCAN single point with band energies (28 atoms, 45 k-points, bands at 4 k-points): 46 s on 4 vCPUs (Intel Xeon 6975P-C).", "Our DFT code, r²SCAN DFPT Γ-point phonons, permittivity and Born charges with their ground state (28 atoms, 45 k-points, further k-points of its own for the field's response): 18 min on 16 vCPUs (AMD EPYC).", "pydefect, finite-size charge corrections, 19 runs: 2 to 3 s each on 4 vCPUs (AMD EPYC), summing to 47 s.", "Its runs, timed or not, include those on the perfect crystal, and any on an element, but not those behind its hull of competing phases."]}}